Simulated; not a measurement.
{"formula": "RhVO4", "space_group": "Cmmm", "property": "electric field gradients and quadrupole couplings", "method": {"name": "r²SCAN", "program": "dft", "known_error": "In our tests on 74 crystals, none a known magnet or with a U, 83 quadrupole couplings lay typically 10% from the measured ones, but small ones can be far off, and in four salts with nearly degenerate d orbitals Fe's Mössbauer splittings were mostly 1.6 to 3 times too large."}, "notes": ["The gradients are for atoms at rest. Vzz is the tensor's principal value of largest size. A coupling is the size of eQVzz/h, for the isotope's tabulated quadrupole moment Q (Stone, IAEA, INDC(NDS)-0833, 2021). A site's number counts its element's sites in the structure's order.", "The gradients are those of the magnetic state, whose order, uneven filling of the orbitals or slight distortion can give a site a gradient or an asymmetry that the structure's symmetry forbids. Where it makes a site's atoms differ, the largest is given. An NQR line leaves out the hyperfine field of that order, which would split it.", "The remaining notes are on the crystal's structure and ground state.", "Without a U, r²SCAN can turn an insulating oxide or halide with moments into a metal.", "r²SCAN can give a metal moments that are too large, or that the real one lacks, and can choose the wrong order."], "caution": "Some of these results are doubtful; see the notes after them.", "structure": {"cell": {"a": 6.406, "b": 6.364, "c": 2.951}, "sites": [["Rh", "2a", 0, 0, 0], ["V", "2c", 0.5, 0, 0.5], ["O", "4g", 0.3098, 0, 0], ["O", "4j", 0, 0.2062, 0.5]], "relaxed_in": "r²SCAN", "starting_structure": "a calculated one from the Alexandria database"}, "values": {"sites": {"Rh": {"Vzz_1e21_V_per_m2": -7.87, "asymmetry": 0.65}, "V": {"Vzz_1e21_V_per_m2": -4.24, "asymmetry": 0.25, "Vzz_axis": "along b (towards a neighbouring O)", "isotope": "51V", "quadrupole_coupling_size_MHz": 5.33, "highest_NQR_line_MHz": 1.14}, "O1": {"Vzz_1e21_V_per_m2": 6.56, "asymmetry": 0.73, "isotope": "17O", "quadrupole_coupling_size_MHz": 4.06, "highest_NQR_line_MHz": 1.12}, "O2": {"Vzz_1e21_V_per_m2": -6.71, "asymmetry": 0.07, "isotope": "17O", "quadrupole_coupling_size_MHz": 4.16, "highest_NQR_line_MHz": 1.25}}}, "ground_state": {"method": "r²SCAN", "program": "dft", "energy_above_hull_meV_per_atom": 60, "magnetic_order": "ferromagnetic"}, "notes_on_the_results": {"notes": ["By Löwdin's projections, V's d orbitals hold 3.17 electrons, and dxy + dx²−y² − (dxz + dyz)/2 − dz² is −0.14, with z along the axis of Vzz. These counts move charge from anions to cations, so they compare only between sites with like neighbours, and to about 0.03 electron. A positive imbalance makes Vzz more positive, but uneven p orbitals, which aren't counted, often outweigh it.", "At Rh, O1 and O2, a coarser mesh of k-points may change the gradient by up to a quarter, or by 0.04 × 10²¹ V/m² where it is small.", "The remaining notes are on the crystal's structure and ground state.", "The crystal lies 60 meV per atom above another structure of this formula, one from our own calculations in space group Cmcm."]}, "run_times": {"this_property": ["r²SCAN single point with electric field gradients, 2 runs (6 atoms, spin-polarised): 26 s (2,940 k-points) and 64 s (6,156 k-points) on 16 vCPUs (Intel Xeon).", "r²SCAN single point (6 atoms, 1,440 k-points, spin-polarised): 45 s on 4 vCPUs (Intel Xeon).", "Together these used 27 vCPU-minutes."]}}